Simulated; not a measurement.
{"formula": "MoRhPt3", "space_group": "Cm", "property": "Bader charges", "method": {"name": "r²SCAN, with Bader's analysis of the density", "program": "our DFT code", "known_error": "In our tests on over 100 crystals, our DFT code's and VASP's mean charges of an element differed by 0.01 e in the median, and by about 0.3 e at most, in perchlorates, where our DFT code's match a calculation with all the electrons."}, "notes": ["Sites are numbered by element in the order of the structure's list, and are given only where an element's atoms differ by 0.05 e or more.", "A Bader charge is not an oxidation state: in a salt it's usually smaller, and in an alloy it also counts how the atoms share the space.", "Our own script averages the atoms' charges, and gives any maximum of the density on a bond between two like atoms of a non-metal or metalloid to those atoms.", "Electrons between the atoms, as in an electride, count as an atom's unless the density has a maximum there.", "The values leave out spin–orbit coupling."], "structure": {"cell": {"a": 14.178, "b": 3.881, "c": 5.532, "beta": 100.43}, "sites": [["Mo", "2a", 0, 0, 0], ["Mo", "2a", 0.2186, 0, 0.5999], ["Rh", "2a", 0.4092, 0, 0.7205], ["Rh", "2a", 0.7992, 0, 0.4124], ["Pt", "2a", 0.0096, 0, 0.5152], ["Pt", "2a", 0.2025, 0, 0.1028], ["Pt", "2a", 0.4131, 0, 0.213], ["Pt", "2a", 0.6063, 0, 0.8066], ["Pt", "2a", 0.6082, 0, 0.3088], ["Pt", "2a", 0.8069, 0, 0.9028]], "relaxed_in": "r²SCAN", "starting_structure": "a calculated one from the Alexandria database"}, "values": {"mean_charges_e": {"Mo": 1.23, "Rh": -0.05, "Pt": -0.39}, "charges_of_unlike_sites_e": {"Pt1": -0.38, "Pt2": -0.37, "Pt3": -0.37, "Pt4": -0.41, "Pt5": -0.38, "Pt6": -0.44}, "mean_basin_volumes_Å3": {"Mo": 12.2, "Rh": 14.1, "Pt": 16.2}}, "ground_state": {"method": "r²SCAN", "program": "our DFT code", "energy_above_hull_meV_per_atom": 38, "magnetic_order": "none"}, "run_times": {"this_property": ["Our DFT code, r²SCAN single point with Bader charges (10 atoms, 648 k-points): 33 s on 16 vCPUs (AMD EPYC)."]}}